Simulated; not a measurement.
{"formula": "Cr2Ni3Rh4", "space_group": "C2/m", "property": "magnetic moments under pressure", "method": {"name": "r²SCAN, from cells of slightly less and more volume with the shape and atoms relaxed, at 0 K", "program": "dft", "known_error": "In our tests of r²SCAN on three strongly magnetic metals, the net moment's fall with pressure was within 12% of the measured one in two of them, but three times too small in YFe₂, and in 29 crystals whose d ln m/d ln V was 1 or more, another meta-GGA found no magnetic order in half, and typically differed by a factor of two in the rest."}, "notes": ["The remaining notes are on the crystal's structure and ground state.", "r²SCAN puts the magnetic metals Cr, Fe and Co too low in energy beside many of their compounds, so one that has been made can seem unstable, most of all where that element is among its competing phases.", "r²SCAN can give a metal moments that are too large, or that the real one lacks, and can choose the wrong order."], "values": {"log_moment_slope_with_log_volume": 2.05, "hydrostatic_bulk_modulus_GPa": 199}, "structure": {"cell": {"a": 8.166, "b": 3.726, "c": 7.836, "beta": 107.01}, "sites": [["Cr", "4i", 0.333, 0, 0.781], ["Ni", "2a", 0, 0, 0], ["Ni", "4i", 0.3356, 0, 0.4484], ["Rh", "4i", 0.007, 0, 0.3391], ["Rh", "4i", 0.3361, 0, 0.1129]], "relaxed_in": "r²SCAN", "starting_structure": "a calculated one from the Alexandria database"}, "ground_state": {"method": "r²SCAN", "program": "dft", "energy_above_hull_meV_per_atom": 57, "magnetic_order": "ferrimagnetic"}, "notes_on_the_results": {"notes": ["With 2% less and more volume (steps of 0.02 in ln V), and the shape and atoms relaxed, in the same magnetic order, the pressure changes by +4.17 and −3.77 GPa, which is a bulk modulus of 199 GPa. Each 1% of volume changes a by 0.34%, b by 0.32% and c by 0.35%, and the angles too.", "The integral of the spin density's size, which is 1.18 μB per atom, changes by −4.20% when squeezed and by +4.00% when stretched, so d ln m/d ln V is 2.05. The net moment changes by −0.025 and +0.025 μB per formula unit."]}, "run_times": {"this_property": ["r²SCAN relaxation in a fixed cell, 7 runs (9 atoms, 768 k-points, spin-polarised): from 17 s (2 steps) to 72 s (3 steps) on 16 vCPUs, summing to 5.7 min."]}}